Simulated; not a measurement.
{"formula": "Cs2NaErF6", "space_group": "Fm-3m", "property": "lattice thermal conductivity", "of": {"temperature_K": 600}, "method": {"name": "the phonons' Boltzmann equation with three-phonon, four-phonon and isotope scattering, and wave-like tunnelling between branches, on forces from r²SCAN", "program": "Our DFT code, phono3py 4.13 and FourPhonon 1.3, with our own scripts for the force constants", "known_error": "In our tests near 300 K, some in PBEsol, crystals that were too anharmonic for this method or had imaginary modes came out at 0.3 to 4 times the measured value."}, "notes": ["The crystal is taken as perfectly ordered, and any mixing of its elements on one kind of site, as in a solid solution, would usually lower the conductivity, and greatly if their masses differ widely.", "Wavevectors q are in the reciprocal axes of the conventional cell.", "Our tests of these vibrations against measurement had no crystal with a partly filled 4f shell in the core.", "The remaining notes are on the crystal's structure and ground state.", "Er is calculated as trivalent, with its 4f electrons held in the core, so their moment and levels are left out. Its PAW file is pslibrary's, regenerated with an added f projector that was set by agreement with VASP.", "The gap in r²SCAN is usually too narrow, but the 4f levels that are left out, above all Pr's and Tb's, can really lie inside a wide gap, and make the real one narrower still."], "caution": "Some of these results are doubtful; see the notes after them.", "values": {"conductivity_W_per_m_K": null}, "structure": {"cell": {"a": 8.986}, "sites": [["Cs", "8c", 0.25, 0.25, 0.25], ["Na", "4a", 0, 0, 0], ["Er", "4b", 0.5, 0.5, 0.5], ["F", "24e", 0.2608, 0, 0]], "relaxed_in": "r²SCAN", "starting_structure": "a calculated one from the Materials Project"}, "ground_state": {"method": "r²SCAN", "program": "our DFT code", "energy_above_hull_meV_per_atom": 0, "magnetic_order_without_4f_moments": "none"}, "notes_on_the_results": {"notes": ["The conductivity isn't settled, since in displacements as large as thermal motion's at 600 K the cubic forces are 36.7% of the harmonic ones, and we trust force constants of the lattice at rest only up to 30%. The fitted force constants give no imaginary phonon.", "Its phonons' widths are on average 16.2% of their frequencies, counting none as over 100%, where we trust this perturbation theory only up to 8%. Without four-phonon scattering, whose calculated rates are unsure once they are so high, the mean width would be 8.5%. The solution itself came to 0.65 W/(m K), as a mean over directions. That and the figures below may be far off, and count as no values. In our tests, crystals that were too anharmonic mostly came out at 0.4 to 0.9 times their measured conductivities, but CuI at 4 times. The force constants were fitted to the forces in 52 randomly displaced supercells, with Born charges found by perturbation theory in our DFT code with r²SCAN.", "The heat capacity is 2.23 MJ/(m³ K). In displacements as large as classical thermal motion's, the cubic forces are 37% of the harmonic ones. The strongest bonds set that figure, which says little of a loosely held atom. Over all the modes, most of which carry little heat, the phonons' widths are on average 16.2% of their frequencies, and would be 8.5% without four-phonon scattering. Four-phonon collisions make 22% of the scattering of those that carry the heat.", "Half of the heat is carried by phonons below 34 cm⁻¹, and nine tenths below 92, in a spectrum that reaches 481 and whose widest gap runs from 258 to 366. Half is carried by free paths of over 7.2 nm, in modes that hold 0.57% of the heat capacity. Half is carried by phonons that are faster than 1.9 km/s, and half by those that live longer than 3.2 ps. These medians follow whichever modes still carry the heat, so more scattering can raise them.", "By frequency, in steps of 20 cm⁻¹ from zero, the shares of the heat are 17, 43, 23, 5, 3, 2, 1, 0, 1 and 2%, with 3% above 200. By branch, counted from the lowest at each wavevector, the first 6 carry 24, 27, 34, 1, 1 and 1%, and the other 24 together 12%.", "These are the 8 modes with the largest shares of the heat on this mesh of 729 wavevectors, each with its number of equivalent wavevectors, its frequency, speed and lifetime, and their joint share: branch 3 at q = (1/9, 1/9, 1/9), ×8, 25 cm⁻¹, 3.4 km/s, 8.2 ps, 11.3%; branch 2 at q = (2/9, 0, 0), ×6, 17 cm⁻¹, 2.0 km/s, 18 ps, 5.6%; branch 1 at q = (2/9, 0, 0), ×6, 17 cm⁻¹, 2.0 km/s, 18 ps, 5.6%; branch 3 at q = (1/3, 1/9, 1/9), ×24, 45 cm⁻¹, 2.9 km/s, 2.6 ps, 5.3%; branch 3 at q = (2/9, 0, 0), ×6, 28 cm⁻¹, 3.3 km/s, 6.0 ps, 5.2%; branch 3 at q = (2/9, 2/9, 0), ×12, 40 cm⁻¹, 3.1 km/s, 3.3 ps, 4.2%; branch 1 at q = (1/3, 1/9, 1/9), ×24, 27 cm⁻¹, 1.8 km/s, 4.3 ps, 3.5%; branch 2 at q = (1/3, 1/9, 1/9), ×24, 27 cm⁻¹, 1.8 km/s, 4.0 ps, 3.2%. The modes nearest Γ also stand for the longer waves that the mesh misses, so their shares, and those of the lowest frequencies, depend on the mesh. The four-phonon rates are sampled at random, so the lifetime and share of a mode that is scattered mostly that way can be far off.", "It would be 21% higher without four-phonon scattering, the same with one isotope of each element, and the same by relaxation times, which treat every collision as resisting the flow. Tunnelling between modes gives 40% of it, or 0.26 W/(m K), which is left out of the shares of the heat above. Our own correction for the longest sound waves, which phono3py's mesh samples poorly, gives 10% of the conductivity. In grains of 100 nm, whose walls scatter every phonon, it is 0.61 W/(m K), or 94% as much. That includes 0.26 W/(m K) of tunnelling, which was calculated again with the walls' scattering added to the modes' widths. Of the heat in those grains, tunnelling aside, half is carried below 37 cm⁻¹ and nine tenths below 104, and the lowest three branches carry 83%. Tunnelling isn't calculated again for the mean values without four-phonon scattering and with one isotope of each element, but is held at 0.26 W/(m K).", "By the fitted force constants, the lowest optical mode at Γ is 73 cm⁻¹, with 100% of its kinetic energy on Cs; and the lowest mode of the waves that double the cell, at L, is 47 cm⁻¹, moving the atoms mostly across the wavevector, with 59% of its kinetic energy on Cs, 28% on Er and 13% on F. A mode can be low because its atoms are heavy, so these shares needn't show which atom is held most loosely.", "At 600 K its phonons are strongly damped. Heat then also shifts their frequencies, which is left out, and can change the value by a third or more. The 4f levels of Er, which scatter phonons and hold heat in a real crystal, are left out.", "A separate calculation of its harmonic spectrum, by frozen waves, found no imaginary mode at its own wavevectors."]}, "run_times": {"this_property": ["Drawing of randomly displaced supercells: 1 s on 4 vCPUs (Intel Xeon).", "Our DFT code, r²SCAN single point, 46 runs: from 10 s (30 atoms, 4 k-points) to 29 s (40 atoms, 2×2×2 k-mesh) on 4 vCPUs (AMD EPYC), summing to 14 min.", "Our DFT code, r²SCAN single point, 10 runs (50 atoms): from 8 s to 12 s (both of those: 12 k-points) on 16 vCPUs (AMD EPYC), summing to 98 s.", "Our DFT code, r²SCAN DFPT permittivity and Born charges with their ground state (10 atoms, 4×4×4 k-mesh): 29 s on 4 vCPUs (AMD EPYC).", "phono3py and FourPhonon, phonon Boltzmann transport with three-phonon scattering and randomly sampled four-phonon processes, after a fit of force constants to given forces (10 atoms, 729 three-phonon q-points): 48 s on 16 vCPUs (AMD EPYC).", "Together these used 97 vCPU-minutes."]}}